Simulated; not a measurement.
{"formula": "Ta5Cr4Rh", "space_group": "P4/mmm", "property": "electric field gradients and quadrupole couplings", "method": {"name": "r²SCAN", "program": "dft", "known_error": "In our tests on 74 crystals, none a known magnet or with a U, 83 quadrupole couplings lay typically 10% from the measured ones, but small ones can be far off, and in four salts with nearly degenerate d orbitals Fe's Mössbauer splittings were mostly 1.6 to 3 times too large."}, "notes": ["The gradients are for atoms at rest. Vzz is the tensor's principal value of largest size. A coupling is the size of eQVzz/h, for the isotope's tabulated quadrupole moment Q (Stone, IAEA, INDC(NDS)-0833, 2021). A site's number counts its element's sites in the structure's order.", "Spin–orbit coupling is left out, which can move the gradients at and beside Ta. In our tests it moved some heavy elements' by next to nothing, and Bi's in Bi₂Se₃ by over half.", "The gradients are those of the magnetic state, whose order, uneven filling of the orbitals or slight distortion can give a site a gradient or an asymmetry that the structure's symmetry forbids. Where it makes a site's atoms differ, the largest is given. An NQR line leaves out the hyperfine field of that order, which would split it.", "The remaining notes are on the crystal's structure and ground state.", "r²SCAN puts the magnetic metals Cr, Fe and Co too low in energy beside many of their compounds, so one that has been made can seem unstable, most of all where that element is among its competing phases.", "r²SCAN can give a metal moments that are too large, or that the real one lacks, and can choose the wrong order."], "caution": "Some of these results are doubtful; see the notes after them.", "values": {"sites": {"Ta1": {"Vzz_1e21_V_per_m2": -0.77, "asymmetry": 0.0, "isotope": "181Ta", "quadrupole_coupling_size_MHz": 59.4, "highest_NQR_line_MHz": 12.7}, "Ta2": {"Vzz_1e21_V_per_m2": -4.99, "asymmetry": 0.0, "isotope": "181Ta", "quadrupole_coupling_size_MHz": 383, "highest_NQR_line_MHz": 82.0}, "Ta3": {"Vzz_1e21_V_per_m2": 4.05, "asymmetry": 0.0, "isotope": "181Ta", "quadrupole_coupling_size_MHz": 311, "highest_NQR_line_MHz": 66.6}, "Cr1": {"Vzz_1e21_V_per_m2": 0.19, "asymmetry": 0.0, "Vzz_axis": "along c", "isotope": "53Cr", "quadrupole_coupling_size_MHz": 0.686, "highest_NQR_line_MHz": 0.343}, "Cr2": {"Vzz_1e21_V_per_m2": 1.83, "asymmetry": 0.0, "Vzz_axis": "along c", "isotope": "53Cr", "quadrupole_coupling_size_MHz": 6.64, "highest_NQR_line_MHz": 3.32}, "Rh": {"Vzz_1e21_V_per_m2": -7.94, "asymmetry": 0.0}}}, "structure": {"cell": {"a": 3.102, "c": 15.564}, "sites": [["Ta", "1a", 0, 0, 0], ["Ta", "2g", 0, 0, 0.1993], ["Ta", "2g", 0, 0, 0.3925], ["Cr", "2h", 0.5, 0.5, 0.0992], ["Cr", "2h", 0.5, 0.5, 0.3001], ["Rh", "1d", 0.5, 0.5, 0.5]], "relaxed_in": "r²SCAN", "starting_structure": "a calculated one from the Alexandria database"}, "ground_state": {"method": "r²SCAN", "program": "dft", "energy_above_hull_meV_per_atom": 87, "magnetic_order": "ferromagnetic", "kind_of_order_is_decided_in_this_method": false}, "notes_on_the_results": {"notes": ["At Cr1, a coarser mesh of k-points changes the gradient by 16%.", "By Löwdin's projections, Cr1's d orbitals hold 5.26 electrons, and dxy + dx²−y² − (dxz + dyz)/2 − dz² is −0.01, with z along the axis of Vzz; Cr2's d orbitals hold 5.33 electrons, and dxy + dx²−y² − (dxz + dyz)/2 − dz² is −0.02, with z along the axis of Vzz. These counts move charge from anions to cations, so they compare only between sites with like neighbours, and to about 0.03 electron. A positive imbalance makes Vzz more positive, but uneven p orbitals, which aren't counted, often outweigh it.", "At Ta1, Ta2, Ta3 and Rh, a coarser mesh of k-points may change the gradient by up to a quarter, or by 0.04 × 10²¹ V/m² where it is small.", "The remaining notes are on the crystal's structure and ground state.", "The magnetic order is undecided, since the lowest states are too close to rank with confidence."]}, "run_times": {"this_property": ["r²SCAN single point with electric field gradients, 2 runs (10 atoms, spin-polarised): 47 s (1,200 k-points) and 1.8 min (2,646 k-points) on 16 vCPUs (Intel Xeon).", "r²SCAN single point (10 atoms, 576 k-points, spin-polarised): 2.1 min on 4 vCPUs (Intel Xeon).", "Together these used 50 vCPU-minutes."]}}